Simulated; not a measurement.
{"formula": "Lu3Al2", "space_group": "P4_2/mnm", "property": "orbital make-up of the electronic states", "method": {"name": "r²SCAN, with Löwdin's projections of the states", "program": "our DFT code", "known_error": "In our tests on 61 crystals, our DFT code and VASP agreed within 0.05 eV on a centre and 1 point on a share nine times in ten, but another choice of orbitals often changes a share by 10 to 60% of itself, and typically moves a centre by 0.1 eV, or by 0.3 for an early metal's d and 0.7 for a metal's p."}, "notes": ["Our DFT code projects the states on free atoms' orbitals, made orthogonal by Löwdin's method, and our own script averages over energy, so counts and shares are approximate.", "A shell's centre is the mean energy of the middle 80% of its filled states, over all its element's atoms, and its marks are the means around their 10% and 90% points. Its count includes its share of the bonds, so a formally empty shell has one too.", "Energies are from the Fermi level, and states are counted down to −12 eV, or −17 for Lu 5d and Al 3p. A shell may have gaps between its marks, so its centre is a mean and needn't be a level. Weight in a distant band can pull a mark far out, and the centre too.", "Densities of states are of both spins, and are converged to about 5%, except beside narrow peaks and in dips. Those at the Fermi level are averaged over about 0.1 eV, so beside a steep edge they take in its tail.", "The rest of the states lies in shells that aren't named, such as most elements' outer s, or in no orbital, as between the atoms. Most metals' empty p shells aren't projected on, so their neighbours' counts and shares take in part of that weight.", "The d shell of Lu is wide enough to take in part of the neighbours' states, so its weight in the filled states and at the Fermi level can be too high.", "r²SCAN puts Lu's filled 4f levels too high, so their centre is too shallow.", "These states are calculated without spin–orbit coupling, which would split Lu 4f."], "caution": "The crystal's structure or ground state is in some doubt; see the notes after the results.", "structure": {"cell": {"a": 7.994, "c": 7.406}, "sites": [["Lu", "4d", 0, 0.5, 0.25], ["Lu", "4f", 0.1517, 0.1517, 0], ["Lu", "4g", 0.2984, 0.7016, 0], ["Al", "8j", 0.3804, 0.3804, 0.1998]], "relaxed_in": "r²SCAN", "starting_structure": "a calculated one from the Materials Project"}, "values": {"filled_shells": {"Lu 5d": {"electrons_per_atom": 2.1, "centre_eV": -1.61, "lower_mark_eV": -4.7, "upper_mark_eV": -0.2}, "Lu 4f": {"electrons_per_atom": 14.0, "centre_eV": -4.92, "lower_mark_eV": -5.1, "upper_mark_eV": -4.7}, "Al 3p": {"electrons_per_atom": 2.4, "centre_eV": -2.23, "lower_mark_eV": -5.3, "upper_mark_eV": -0.6}}, "states_at_the_fermi_level_per_eV_per_atom": 0.59, "mean_states_per_eV_per_atom_in_ranges_from_the_fermi_level": {"−1.5 to 0 eV": 0.78, "−0.3 to 0 eV": 0.77, "0 to 0.3 eV": 0.73, "0 to 1.5 eV": 0.74}, "shares_at_the_fermi_level_percent": {"Lu 5d": 76, "Al 3p": 15, "the rest": 8}, "states_at_the_fermi_level_per_eV_per_atom_of_its_element": {"Lu 5d": 0.75, "Lu 4f": 0.002, "Al 3p": 0.22}}, "ground_state": {"method": "r²SCAN", "program": "our DFT code", "energy_above_hull_meV_per_atom": 8, "magnetic_order": "antiferromagnetic"}, "notes_on_the_results": {"notes": ["Within 1.5 eV of the Fermi level the density of states, per eV and atom and averaged over about 0.1 eV, is highest (1.06) at +0.35 eV. It stays above half of that from −1.53 to +1.43 eV, which reaches beyond those 1.5 eV. Within 1.5 eV of the Fermi level it is lowest (0.44) at the upper end of that range.", "The remaining notes are on the crystal's structure and ground state.", "Learned potentials relaxed some other structures of this formula and put them higher, and DFT didn't calculate them, so one may still be lower.", "Only some starts reach its moments, and DFT often gives such a metal moments that the real one lacks, so this one's may not be real."]}, "run_times": {"this_property": ["Our DFT code, r²SCAN single point with density of states (20 atoms, 5×5×5 k-mesh, 9×9×9 k-mesh for the density of states, spin-polarised): 10 min on 16 vCPUs (AMD EPYC)."]}}